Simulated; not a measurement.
{"material": "amorphous Zn₆₃Al₂₂W₁₀Mg₅ oxide", "family": "amorphous oxide semiconductors", "design": {"base": "Zn", "second": "W", "second_percent": 10, "third": "Al", "third_percent": 22, "fourth": "Mg", "fourth_percent": 5}, "nominal_atomic_percent": {"Al": 9.52, "Mg": 2.16, "O": 56.71, "W": 4.33, "Zn": 27.27}, "method": "One cell of this glass, which learned potentials quenched from the melt and DFT then relaxed. One cell's values scatter about the glass's. Springs kept the hot anions from pairing. So fast a quench leaves more disorder than a real glass has, and the composition may really crystallise or unmix. VASP then calculated the cells in r²SCAN+rVV10 at one k-point, without spin. A learned potential proposes how the ions follow a strain or a field, and directions in which it slides are pinned. That can leave one cell's modulus a fifth too high. The moduli are Voigt's averages, an upper bound. Neighbours are counted within 1.32 times the cation's usual distance to its three nearest anions, and their means are over the cations. The mean bond length averages each kind of bond's median. The formation energy is from the elements' crystals and molecules, with no correction. The electrons' responses are plain r²SCAN's. The spectrum is of independent electrons on a finer mesh, with the empty bands raised by HSE06's shift. Tauc's line is fitted where α is 30,000 to 200,000 per cm, and no gap is given where it ends well below the cells' lowest transitions. The index is at 633 nm, from ε∞ in a finite field, with that spectrum's dispersion.", "check_against_measurements": {"summary": "Against measurements on dense films and bulk glasses of oxides and oxynitrides, this method's mean error, and its root-mean-square error in a change, were: density 1% low and 5% (45 cases); Young's modulus 18% low and 21% (29 cases); index 1% high and 3% (34 cases); dielectric constant κ 3% low and 37% (76 cases); Tauc gap 13% low and 23% (31 cases, and 1 with no value). Over amorphous materials of all sorts, they were 1% high and 2% for 50 bond lengths, and 1% high and 13% for 53 coordination numbers. No formation energy or thermal conductivity was compared.", "properties": {"density": {"bar": "met", "least_change_taken_as_resolved": "12%"}, "Young's modulus": {"bar": "missed, with an error in a change of 21% (23% among films), against a bar of 11% and 64% for predicting no change", "least_change_taken_as_resolved": "26%"}, "refractive index": {"bar": "missed, with an error in a change of 4.1% among films, against a bar of 3.5% and 19% for predicting no change", "least_change_taken_as_resolved": "7%"}, "dielectric constant κ": {"bar": "missed, with an error in a change of 37% (45% among films), against a bar of 15% and 90% for predicting no change", "least_change_taken_as_resolved": "57%"}, "mean bond length": {"bar": "missed, with an error in a change of 2.7% among films, against a bar of 2% and 22% for predicting no change", "least_change_taken_as_resolved": "4%"}, "mean coordination number": {"bar": "missed, with an error in a change of 13% (15% among films), against a bar of 10% and 69% for predicting no change", "least_change_taken_as_resolved": "17%"}}}, "atoms_in_the_cell": {"Al": 8, "Mg": 2, "O": 56, "W": 5, "Zn": 27}, "density_g_per_cm3": 5.469, "youngs_modulus_gpa": 81.346, "mean_coordination": 4.429, "mean_bond_length_angstrom": 1.94, "formation_energy_ev_per_atom": -2.104, "static_dielectric_constant": 13.61, "refractive_index": 1.963, "bulk_modulus_gpa": 71.131, "shear_modulus_gpa": 31.062, "electronic_dielectric_constant": 3.697, "hse06_gap_between_levels_at_gamma_ev": 3.995, "failures": [], "structure_from_the_learned_potential": {"cubic_cell_side_angstrom": 10.637, "positions_angstrom": {"Al": [[10.083, 4.857, 2.084], [9.934, 7.428, 7.332], [8.535, 7.626, 1.803], [1.299, 3.632, 4.25], [9.471, 10.423, 6.421], [6.102, 2.547, 5.873], [0.356, 3.178, 10.25], [2.469, 9.351, 1.632]], "Mg": [[4.515, 9.579, 9.636], [5.175, 3.43, 0.899]], "O": [[4.461, 5.6, 9.499], [8.707, 0.628, 2.042], [6.43, 7.258, 5.858], [4.983, 2.938, 9.561], [9.98, 0.105, 4.74], [4.601, 1.65, 5.972], [0.887, 6.72, 6.901], [3.88, 6.745, 6.803], [10.516, 3.882, 8.719], [7.715, 3.324, 9.562], [2.039, 6.718, 9.474], [8.541, 8.689, 0.374], [7.054, 5.782, 7.912], [0.376, 5.024, 3.622], [9.808, 1.293, 7.286], [2.458, 1.332, 7.854], [2.868, 4.283, 4.638], [0.9, 7.811, 4.253], [4.727, 9.518, 6.095], [7.074, 6.792, 1.342], [3.019, 9.507, 8.091], [7.513, 2.315, 4.779], [1.927, 2.354, 10.239], [7.666, 0.45, 9.375], [2.252, 7.621, 1.359], [3.363, 4.934, 1.231], [1.008, 10.071, 2.383], [9.923, 6.584, 1.781], [6.45, 1.85, 0.641], [6.001, 8.438, 8.791], [8.976, 6.93, 5.946], [3.759, 9.913, 2.769], [9.669, 6.683, 8.9], [5.766, 9.955, 0.702], [0.607, 4.265, 0.933], [4.5, 6.817, 3.609], [3.129, 10.268, 0.281], [7.75, 10.064, 6.04], [0.224, 10.09, 10.028], [2.364, 0.112, 5.464], [9.993, 9.142, 7.476], [8.714, 3.833, 2.175], [1.413, 2.35, 3.072], [5.186, 0.491, 8.413], [4.033, 1.983, 1.717], [8.646, 4.431, 6.515], [8.48, 8.6, 3.277], [0.378, 2.942, 5.532], [4.481, 7.772, 0.224], [6.875, 2.254, 7.402], [5.646, 4.267, 2.578], [6.08, 0.557, 3.215], [7.556, 5.567, 4.182], [2.392, 4.103, 7.666], [5.806, 4.32, 5.867], [9.903, 1.886, 0.012]], "W": [[6.541, 1.983, 9.18], [3.372, 6.39, 0.045], [7.256, 5.547, 6.029], [4.908, 0.389, 1.927], [3.628, 0.233, 6.693]], "Zn": [[10.033, 8.366, 9.812], [10.34, 9.121, 3.666], [0.054, 6.315, 5.082], [7.279, 3.725, 3.401], [5.368, 6.746, 8.076], [6.628, 7.809, 10.462], [1.947, 0.256, 9.503], [7.814, 8.353, 5.043], [4.565, 7.755, 5.213], [6.13, 6.251, 2.842], [9.146, 2.646, 5.945], [2.243, 2.904, 1.458], [8.311, 2.388, 1.062], [9.613, 0.702, 9.089], [0.986, 2.625, 7.296], [1.05, 5.395, 8.373], [10.454, 0.345, 1.181], [8.7, 4.835, 8.665], [1.081, 6.915, 2.614], [7.673, 10.414, 0.648], [3.244, 2.924, 8.891], [8.057, 0.54, 3.869], [1.148, 0.732, 4.04], [6.455, 9.791, 7.462], [3.948, 4.984, 3.276], [3.45, 4.94, 6.311], [2.398, 7.794, 7.527]]}}, "structure_relaxed_by_dft": {"cubic_cell_side_angstrom": 10.53, "positions_angstrom": {"Al": [[10.216, 4.957, 1.85], [9.596, 7.488, 7.51], [8.383, 7.547, 1.736], [1.295, 3.659, 4.163], [9.354, 10.424, 6.32], [6.103, 2.544, 5.704], [0.416, 2.968, 10.099], [2.446, 9.159, 1.711]], "Mg": [[4.572, 9.381, 9.684], [5.16, 3.357, 0.971]], "O": [[3.818, 5.821, 9.068], [8.658, 0.622, 2.008], [6.229, 7.055, 5.082], [4.955, 3.018, 9.51], [9.925, 0.043, 4.667], [4.602, 1.642, 5.855], [0.615, 6.742, 7.123], [3.585, 6.9, 6.474], [10.439, 3.793, 8.651], [7.654, 3.333, 9.523], [1.452, 6.639, 9.742], [8.595, 8.678, 0.366], [6.534, 5.93, 7.623], [0.616, 5.091, 3.371], [9.738, 1.359, 7.207], [2.429, 1.296, 7.725], [2.877, 4.234, 4.64], [0.865, 7.566, 4.508], [4.773, 9.417, 6.057], [6.969, 6.749, 1.113], [3.036, 9.372, 8.075], [7.539, 2.39, 4.656], [1.992, 2.146, 10.147], [7.579, 0.425, 9.171], [2.108, 7.441, 1.513], [3.459, 4.725, 1.037], [1.027, 9.904, 2.454], [9.836, 6.613, 1.461], [6.429, 1.776, 0.623], [5.983, 8.375, 8.705], [8.579, 7.127, 6.135], [3.756, 9.612, 2.902], [9.003, 6.693, 8.983], [5.741, 9.766, 0.796], [0.789, 4.171, 0.765], [4.042, 6.63, 3.442], [3.222, 10.11, 0.45], [7.624, 10.114, 5.961], [0.452, 9.685, 10.059], [2.389, 0.03, 5.409], [9.778, 9.223, 7.522], [8.849, 3.888, 1.944], [1.423, 2.314, 3.069], [5.073, 0.546, 8.377], [4.062, 1.911, 1.854], [8.381, 4.478, 6.77], [8.467, 8.375, 3.269], [0.299, 3.229, 5.49], [4.357, 7.48, 0.393], [6.739, 2.338, 7.313], [5.788, 4.416, 2.485], [6.066, 0.425, 3.286], [8.284, 5.368, 4.392], [2.334, 4.014, 7.608], [5.797, 4.306, 5.456], [9.858, 1.655, 10.418]], "W": [[6.48, 1.998, 9.095], [3.059, 6.258, 0.108], [7.135, 5.628, 5.935], [4.858, 0.263, 2.019], [3.656, 0.247, 6.642]], "Zn": [[10.434, 7.759, 10.398], [10.325, 8.865, 3.644], [10.03, 6.229, 4.781], [7.501, 3.999, 3.257], [4.918, 6.981, 7.899], [7.307, 7.475, 9.792], [2.032, 0.159, 9.478], [7.572, 8.462, 4.942], [4.408, 7.834, 4.924], [5.398, 6.534, 2.054], [9.015, 2.825, 5.977], [2.296, 2.836, 1.452], [8.347, 2.352, 0.998], [9.629, 0.231, 8.964], [0.919, 2.555, 7.181], [1.064, 5.312, 8.34], [10.35, 0.158, 1.15], [8.677, 4.743, 8.688], [2.044, 6.613, 3.328], [7.587, 10.298, 0.61], [3.251, 2.835, 8.783], [8.077, 0.664, 3.816], [1.176, 0.69, 4.006], [6.481, 9.825, 7.5], [4.473, 4.647, 3.797], [3.115, 5.087, 6.309], [2.07, 7.95, 7.226]]}}, "run_times": ["melt and quench on the learned potential PET-MAD-S 1.6, 6 runs (98 to 101 atoms): 1,616 to 3,474 s each on 16 vCPUs (AMD EPYC, Intel Xeon).", "r²SCAN+rVV10 relaxation in VASP, 6 runs (98 to 101 atoms): 653 to 10,644 s each on 16 vCPUs (AMD EPYC, Intel Xeon).", "r²SCAN response to a field in VASP, 4 runs (98 to 99 atoms): 1,248 to 2,710 s each on 16 vCPUs (AMD EPYC, Intel Xeon).", "r²SCAN+rVV10 force constants in VASP, 4 runs (98 to 99 atoms): 648 to 1,074 s each on 16 vCPUs (AMD EPYC, Intel Xeon).", "r²SCAN+rVV10 elastic constants in VASP, 6 runs (98 to 101 atoms): 1,417 to 3,220 s each on 16 vCPUs (AMD EPYC, Intel Xeon).", "HSE06 levels in VASP, 4 runs (98 to 99 atoms): 215 to 316 s each on 16 vCPUs (AMD EPYC).", "r²SCAN optical spectrum in VASP, 4 runs (98 to 99 atoms): 983 to 1,528 s each on 16 vCPUs (AMD EPYC, Intel Xeon)."]}